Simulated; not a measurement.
{"material": "amorphous Sb₂₂Te₅₉Se₁₉", "family": "selector and phase-change alloys", "design": {"base": "Te", "second": "Sb", "second_percent": 22, "third": "Se", "third_percent": 19, "fourth": null, "fourth_percent": 0}, "nominal_atomic_percent": {"Sb": 22.0, "Se": 19.0, "Te": 59.0}, "method": "One cell of this glass. A learned potential (a NEP) made a melt of about 100 atoms at 1400 K. The DFT code then cooled it on r²SCAN+rVV10's own forces, from 1200 to 300 K at 14 K/ps under 0.3 GPa, at Γ, with large-core PAW datasets, a cutoff of 300 eV, a smearing of 0.15 eV, steps of 10 fs and a loose convergence of the electrons. It then relaxed the atoms and the volume at 0 K, with its usual datasets. One cell's values scatter about the glass's. The load was chosen to bring six trial glasses near their measured densities when a learned potential cooled them. So fast a quench leaves more disorder than a real glass has, and the composition may really crystallise or unmix. The DFT code calculated the cells in r²SCAN+rVV10 at Γ, without spin. A cell counts as relaxed if no force is over 0.15 eV/Å. A learned potential proposes how the ions follow a strain or a field, and directions in which it slides are pinned. That can leave one cell's modulus a fifth too high. The moduli are Voigt's averages, an upper bound. Neighbours are counted within 0.4 Å of the sum of their covalent radii but not across four-membered rings, and their means are over the atoms. The mean bond length averages each kind of bond's median. The formation energy is from the elements' crystals, in the same build and at the same cutoff but on their own k-meshes, with no correction. The electrons' responses are plain r²SCAN's. ε∞ and the Born charges are by perturbation theory, on a shifted 2×2×2 mesh. The spectrum is the DFT code's, of independent electrons on a 2×2×2 mesh, with the empty bands raised by HSE06's shift. Tauc's line is fitted where α is 100,000 to 400,000 per cm. The index is at 1550 nm, from that spectrum alone. The index leaves out the defects' absorption, below the Tauc gap or under 0.25 eV in r²SCAN. From that cut up to the foot of the range of Tauc's fit, or to 0.2 eV above the cut if that is higher, ε₂ is capped by a curve of Tauc's form, (1 − cut/E)², which is scaled to meet the spectrum there, so that ε₂ falls to zero with no step. That shape is a choice. The cut, and the share of ε₂ that the cap keeps, are the whole glass's. A nearly gapless cell's index can be a fifth from the others'. In plain r²SCAN this cell's gap is 0.49 eV at Γ, but 0.27 eV on the spectrum's mesh, so a gap at Γ overstates its band gap.", "check_against_measurements": "None of these values has been checked against measurements.", "atoms_in_the_cell": {"Sb": 22, "Se": 19, "Te": 59}, "density_g_per_cm3": 5.632, "youngs_modulus_gpa": null, "mean_coordination": 2.42, "mean_bond_length_angstrom": 2.783, "formation_energy_ev_per_atom": 0.009, "static_dielectric_constant": 35.121, "refractive_index": 4.369, "tauc_gap_ev": 0.826, "bulk_modulus_gpa": null, "shear_modulus_gpa": null, "electronic_dielectric_constant": 16.897, "hse06_gap_between_levels_at_gamma_ev": 0.73, "failures": [], "structure_relaxed_by_dft": {"cubic_cell_side_angstrom": 15.113, "positions_angstrom": {"Sb": [[12.71, 2.46, 2.954], [6.798, 10.356, 12.21], [14.742, 8.31, 1.066], [1.615, 11.838, 0.501], [3.139, 6.583, 9.87], [14.011, 15.093, 5.516], [13.128, 5.883, 7.359], [4.134, 11.859, 5.054], [5.531, 4.668, 5.375], [12.368, 8.534, 10.225], [9.259, 10.846, 0.616], [9.386, 7.583, 13.566], [9.671, 5.917, 8.423], [5.152, 5.393, 1.27], [4.803, 12.427, 8.923], [3.403, 3.999, 12.943], [9.272, 15.11, 11.115], [1.144, 2.431, 1.025], [7.351, 8.281, 5.938], [2.468, 7.954, 13.312], [8.834, 11.062, 8.667], [8.327, 3.277, 13.968]], "Se": [[14.545, 5.787, 0.623], [8.11, 8.793, 9.762], [6.122, 12.427, 6.683], [2.77, 5.415, 15.047], [12.571, 11.693, 4.85], [14.223, 9.656, 8.726], [5.755, 3.369, 14.878], [11.192, 7.663, 7.161], [11.791, 0.458, 4.244], [1.517, 5.364, 6.06], [10.402, 0.038, 13.441], [8.941, 5.505, 0.113], [13.395, 6.145, 10.004], [2.025, 1.802, 13.827], [10.16, 2.606, 1.737], [5.48, 12.218, 13.606], [0.053, 2.027, 4.431], [7.297, 6.079, 7.426], [7.347, 12.563, 10.219]], "Te": [[0.089, 12.588, 10.801], [4.875, 7.436, 4.884], [6.677, 0.744, 12.094], [1.16, 11.25, 3.254], [12.813, 11.726, 7.96], [1.843, 0.937, 10.267], [12.839, 10.987, 13.95], [10.475, 3.616, 6.849], [3.588, 9.597, 0.41], [6.133, 1.557, 2.542], [8.015, 4.434, 11.386], [3.699, 3.926, 3.215], [13.744, 1.165, 0.638], [5.87, 14.886, 4.76], [5.996, 10.213, 3.325], [0.327, 7.489, 7.03], [3.147, 9.68, 6.68], [8.14, 2.318, 6.138], [3.367, 10.067, 11.463], [2.197, 8.023, 2.341], [8.777, 7.122, 3.687], [9.519, 10.947, 12.851], [3.707, 13.73, 0.904], [4.851, 0.378, 8.83], [14.657, 1.663, 11.657], [3.825, 1.006, 6.329], [7.049, 14.122, 14.227], [14.019, 8.869, 12.602], [4.307, 4.204, 8.925], [0.658, 5.271, 3.613], [13.831, 2.002, 7.525], [10.255, 10.633, 4.872], [12.816, 0.697, 9.752], [8.05, 0.224, 8.034], [13.703, 13.501, 12.845], [13.446, 8.524, 3.633], [7.093, 8.738, 14.778], [5.629, 9.223, 8.545], [2.498, 12.581, 12.173], [11.091, 8.312, 0.708], [10.341, 13.946, 7.213], [10.29, 2.771, 10.59], [12.205, 5.469, 12.776], [2.084, 12.187, 7.47], [7.341, 12.373, 2.204], [1.818, 2.982, 8.373], [13.055, 5.875, 4.089], [8.689, 0.537, 2.016], [7.62, 4.614, 3.436], [2.333, 0.256, 2.678], [12.86, 11.621, 2.186], [11.132, 11.681, 10.265], [1.225, 5.362, 11.597], [4.88, 6.889, 12.131], [11.399, 2.596, 13.182], [11.849, 5.458, 0.43], [9.105, 13.131, 4.699], [11.038, 13.196, 0.796], [15.004, 13.722, 2.438]]}}, "notes_on_the_results": {"why_null": "Values of youngs_modulus_gpa, bulk_modulus_gpa and shear_modulus_gpa that aren't known to be sound are left out."}, "run_times": ["melt and quench on a learned NEP in LAMMPS, and an anneal on PET-MAD-S 1.6, of which only 4 hot melts are used here, 6 runs (100 atoms): 674 to 760 s each on 4 vCPUs (Intel Xeon).", "r²SCAN+rVV10 dynamics in the DFT code, for one of a quench's four stages, 16 runs (100 atoms): 169 to 309 s each on one H100.", "r²SCAN+rVV10 relaxation, 4 runs (100 atoms): 95 to 129 s each on 8 vCPUs (AMD EPYC).", "r²SCAN optical spectrum and HSE06 levels in the DFT code, 4 runs (100 atoms): 142 to 420 s each on 16 vCPUs (AMD EPYC, Intel Xeon).", "r²SCAN+rVV10 elastic constants in the DFT code, with the ions' moves proposed by the learned potential PET-MAD-S 1.6, 4 runs (100 atoms): 246 to 499 s each on 16 vCPUs (AMD EPYC, Intel Xeon).", "r²SCAN response to a field in the DFT code, 3 runs (100 atoms): 26 to 38 s each on one H100.", "r²SCAN+rVV10 force constants in the DFT code, along moves proposed by the learned potential PET-MAD-S 1.6, 3 runs (100 atoms): 184 to 264 s each on 16 vCPUs (AMD EPYC, Intel Xeon)."]}